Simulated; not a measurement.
{"formula": "Co3Ni", "space_group": "P4/mmm", "property": "relaxed structure and formation energy", "method": {"name": "r²SCAN", "program": "dft", "known_error": "On magnetic metals in our tests, it missed measured formation enthalpies by 0.08 eV per atom and volumes by 2% on average. Its competing phases and elements may have used any of our builds. Put on one zero, their energies agreed within 0.13 meV per atom in nine of ten, but about one magnetic run in fifty ended in another state."}, "notes": ["A learned potential took the relaxation's first steps, and DFT finished it. No distortion of lower symmetry was looked for, except any that an order of spins or orbitals brings, so the crystal may be unstable against one.", "The hull is built from a list of measured and predicted phases of these elements, in the same method. Most of those were relaxed by a learned potential and then loosely by DFT, which in a few left the potential's cell as it was.", "In our tests the cohesive energies of 22 transition metals missed by 0.4 eV per atom on average, and a compound carries its elements' errors in proportion.", "The states at the Fermi level are averaged over about 0.1 eV.", "A label such as Co1 counts that element's sites, in the structure's order.", "The formation energy is relative to ferromagnetic fcc Co (lower in r²SCAN than its usual form) and ferromagnetic fcc Ni.", "r²SCAN puts the magnetic metals Cr, Fe and Co too low in energy beside many of their compounds, so one that has been made can seem unstable, most of all where that element is among its competing phases. In our tests, the formation energies of CoSb, Co₂P, Zr₂Co, HfCo₂, FeGe, FeSi and Cr₃Si lay about 0.1 to 0.2 eV per atom above measured ones, but those of Pt's alloys with Cr or Fe (CrPt₃, FePt, FePt₃ and Fe₃Pt) lay about as far below.", "r²SCAN can give a metal moments that are too large, or that the real one lacks, and can choose the wrong order."], "caution": "Some of these results are doubtful; see the notes after them.", "values": {"formation_energy_eV_per_atom": 0.006, "energy_above_hull_meV_per_atom": 27, "cohesive_energy_eV_per_atom": 4.7, "band_gap_eV": 0.0, "states_at_fermi_level_per_eV_per_atom": 0.73, "unenhanced_sommerfeld_coefficient_mJ_per_K2_per_mol_of_atoms": 1.71, "density_g_per_cm3": 9.11, "volume_Å3_per_atom": 10.73, "magnetic_order": "ferromagnetic", "kind_of_order_is_decided_in_this_method": true, "net_moment_μB_per_formula_unit": 6.28, "dimensions_of_bonding": 3, "is_polar": false, "nearest_neighbours_Å": {"Co–Co": 2.47, "Ni–Ni": 2.47}, "neighbours": {"Co1": "12 Co at 2.47 Å [cuboctahedron]", "Co2": "8 Co at 2.47 Å and 4 Ni at 2.49 Å [cuboctahedron]", "Ni": "4 Ni at 2.47 Å and 8 Co at 2.49 Å [cuboctahedron]"}, "lowest_mixture_of_other_formulas": [{"formula": "CoNi", "space_group": "Pmma", "share_of_atoms": 0.5, "formation_energy_eV_per_atom": -0.024, "structure_is_from": "our own calculations"}, {"formula": "Co", "share_of_atoms": 0.5}], "energy_above_that_mixture_meV_per_atom": 18}, "structure": {"cell": {"a": 2.469, "c": 7.039}, "sites": [["Co", "1a", 0, 0, 0], ["Co", "2h", 0.5, 0.5, 0.2487], ["Ni", "1b", 0, 0, 0.5]], "relaxed_in": "r²SCAN", "before_relaxation": {"source": "a calculated one from the Alexandria database", "space_group": "P4/mmm", "cell": {"a": 2.474, "c": 7.098}, "sites": [["Co", "1a", 0, 0, 0], ["Co", "2h", 0.5, 0.5, 0.2479], ["Ni", "1b", 0, 0, 0.5]]}}, "notes_on_the_results": {"notes": ["The crystal lies 27 meV per atom above another structure of this formula, one from the Materials Project in space group P6_3/mmc. That structure has a formation energy of −0.021 eV per atom and 10.6 Å³ per atom, and is listed with 8 atoms in its primitive cell. On its own mesh of k-points, that structure's gap is zero in r²SCAN."]}, "run_times": {"relaxation_and_ground_state": ["The learned potential PET-OMat, first guess at the structure, which DFT may not use (4 atoms): 6 s on 4 vCPUs (AMD EPYC).", "r²SCAN single point, 24 runs: from 8 s (4 atoms, 726 k-points, light settings) to 57 s (8 atoms, 1,024 k-points, spin-polarised) on 4 vCPUs (Intel Xeon), summing to 9.4 min.", "r²SCAN single point (16 atoms, 192 k-points, spin-polarised, light settings): 14 s on 16 vCPUs (Intel Xeon).", "r²SCAN relaxation (4 atoms, 864 k-points, spin-polarised, 6 steps): 27 s on 4 vCPUs (Intel Xeon).", "r²SCAN relaxation, 4 runs (spin-polarised): from 18 s (8 atoms, 440 k-points, 8 steps) to 31 s (16 atoms, 224 k-points, 7 steps) on 16 vCPUs (Intel Xeon), summing to 1.7 min.", "r²SCAN single point with band energies (4 atoms, 4,800 k-points, bands at 433 k-points, spin-polarised): 35 s on 16 vCPUs (Intel Xeon).", "Together these used 80 vCPU-minutes."]}}